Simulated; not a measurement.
{"formula": "C18H17ClO2S", "space_group": "P-1", "property": "electric field gradients and quadrupole couplings", "method": {"name": "r²SCAN+rVV10", "program": "dft", "known_error": "In our tests on 74 crystals, 83 quadrupole couplings of various elements lay typically 10% from the measured ones, and within 25% four times in five, though small ones can be far off."}, "notes": ["The gradients are for atoms at rest. Vzz is the tensor's principal value of largest size. A coupling is the size of eQVzz/h, for the isotope's tabulated quadrupole moment Q (Stone, IAEA, INDC(NDS)-0833, 2021). A site's number counts its element's sites in the structure's order.", "Our tests had no ²H. Where water or a CH₃, NH₃ or NH₄ group turns, a measured coupling is an average, and can be far smaller.", "The remaining notes are on the crystal's structure and ground state.", "In a crystal of molecules, the gap in r²SCAN+rVV10 was typically 35 to 45% narrower than by G₀W₀ in our tests."], "caution": "Some of these results are doubtful; see the notes after them.", "structure": {"cell": {"a": 7.288, "b": 7.879, "c": 14.255, "alpha": 105.66, "beta": 97.39, "gamma": 103.64}, "sites": [["C", "2i", 0.0105, 0.0888, 0.3721], ["C", "2i", 0.0082, 0.3281, 0.1109], ["C", "2i", 0.0602, 0.826, 0.8603], ["C", "2i", 0.0489, 0.0506, 0.137], ["C", "2i", 0.089, 0.3547, 0.5586], ["C", "2i", 0.0923, 0.0617, 0.717], ["C", "2i", 0.0983, 0.7653, 0.4765], ["C", "2i", 0.1271, 0.8949, 0.5684], ["C", "2i", 0.1336, 0.5029, 0.6565], ["C", "2i", 0.1819, 0.358, 0.0788], ["C", "2i", 0.1982, 0.2059, 0.4088], ["C", "2i", 0.2209, 0.0747, 0.1036], ["C", "2i", 0.231, 0.3357, 0.5023], ["C", "2i", 0.2541, 0.753, 0.4185], ["C", "2i", 0.2757, 0.1268, 0.7034], ["C", "2i", 0.285, 0.2299, 0.0751], ["C", "2i", 0.3577, 0.1969, 0.3527], ["C", "2i", 0.4431, 0.2807, 0.7635], ["H", "2i", 0.0714, 0.5713, 0.8856], ["H", "2i", 0.0432, 0.5953, 0.6546], ["H", "2i", 0.1028, 0.4455, 0.7165], ["H", "2i", 0.1956, 0.8488, 0.8353], ["H", "2i", 0.2107, 0.7625, 0.3442], ["H", "2i", 0.2353, 0.4794, 0.0575], ["H", "2i", 0.2841, 0.5848, 0.6757], ["H", "2i", 0.2839, 0.6198, 0.4079], ["H", "2i", 0.3026, 0.9759, 0.1015], ["H", "2i", 0.3403, 0.0574, 0.3053], ["H", "2i", 0.3759, 0.4274, 0.5335], ["H", "2i", 0.3616, 0.2843, 0.3044], ["H", "2i", 0.3877, 0.8608, 0.4557], ["H", "2i", 0.4099, 0.3535, 0.8327], ["H", "2i", 0.4306, 0.7664, 0.2197], ["H", "2i", 0.497, 0.2441, 0.4042], ["H", "2i", 0.4822, 0.3767, 0.7215], ["O", "2i", 0.133, 0.7685, 0.1787], ["O", "2i", 0.2997, 0.0267, 0.6147], ["S", "2i", 0.0369, 0.1569, 0.8321], ["Cl", "2i", 0.4998, 0.7376, 0.9675]], "relaxed_in": "r²SCAN+rVV10", "starting_structure": "a measured one from the Crystallography Open Database"}, "values": {"sites": {"C1": {"Vzz_1e21_V_per_m2": -1.48, "asymmetry": 0.87}, "C2": {"Vzz_1e21_V_per_m2": 3.1, "asymmetry": 0.05}, "C3": {"Vzz_1e21_V_per_m2": 2.66, "asymmetry": 0.15}, "C4": {"Vzz_1e21_V_per_m2": -2.23, "asymmetry": 0.61}, "C5": {"Vzz_1e21_V_per_m2": 2.54, "asymmetry": 0.29}, "C6": {"Vzz_1e21_V_per_m2": 1.25, "asymmetry": 0.47}, "C7": {"Vzz_1e21_V_per_m2": 1.99, "asymmetry": 0.35}, "C8": {"Vzz_1e21_V_per_m2": -3.51, "asymmetry": 0.85}, "C9": {"Vzz_1e21_V_per_m2": 0.64, "asymmetry": 0.33}, "C10": {"Vzz_1e21_V_per_m2": 2.69, "asymmetry": 0.26}, "C11": {"Vzz_1e21_V_per_m2": 2.32, "asymmetry": 0.35}, "C12": {"Vzz_1e21_V_per_m2": 2.41, "asymmetry": 0.33}, "C13": {"Vzz_1e21_V_per_m2": 1.99, "asymmetry": 0.35}, "C14": {"Vzz_1e21_V_per_m2": 0.89, "asymmetry": 0.59}, "C15": {"Vzz_1e21_V_per_m2": -3.75, "asymmetry": 0.17}, "C16": {"Vzz_1e21_V_per_m2": -3.55, "asymmetry": 0.77}, "C17": {"Vzz_1e21_V_per_m2": 0.72, "asymmetry": 0.76}, "C18": {"Vzz_1e21_V_per_m2": 1.2, "asymmetry": 0.47}, "H1": {"Vzz_1e21_V_per_m2": 2.9, "asymmetry": 0.05, "isotope": "2H", "quadrupole_coupling_size_MHz": 0.201, "highest_NQR_line_MHz": 0.153}, "H2": {"Vzz_1e21_V_per_m2": 2.74, "asymmetry": 0.03, "isotope": "2H", "quadrupole_coupling_size_MHz": 0.19, "highest_NQR_line_MHz": 0.144}, "H3": {"Vzz_1e21_V_per_m2": 2.78, "asymmetry": 0.03, "isotope": "2H", "quadrupole_coupling_size_MHz": 0.192, "highest_NQR_line_MHz": 0.146}, "H4": {"Vzz_1e21_V_per_m2": 2.87, "asymmetry": 0.07, "isotope": "2H", "quadrupole_coupling_size_MHz": 0.198, "highest_NQR_line_MHz": 0.152}, "H5": {"Vzz_1e21_V_per_m2": 2.67, "asymmetry": 0.03, "isotope": "2H", "quadrupole_coupling_size_MHz": 0.185, "highest_NQR_line_MHz": 0.14}, "H6": {"Vzz_1e21_V_per_m2": 2.9, "asymmetry": 0.06, "isotope": "2H", "quadrupole_coupling_size_MHz": 0.2, "highest_NQR_line_MHz": 0.153}, "H7": {"Vzz_1e21_V_per_m2": 2.84, "asymmetry": 0.04, "isotope": "2H", "quadrupole_coupling_size_MHz": 0.196, "highest_NQR_line_MHz": 0.149}, "H8": {"Vzz_1e21_V_per_m2": 2.76, "asymmetry": 0.03, "isotope": "2H", "quadrupole_coupling_size_MHz": 0.191, "highest_NQR_line_MHz": 0.145}, "H9": {"Vzz_1e21_V_per_m2": 2.86, "asymmetry": 0.05, "isotope": "2H", "quadrupole_coupling_size_MHz": 0.197, "highest_NQR_line_MHz": 0.151}, "H10": {"Vzz_1e21_V_per_m2": 2.73, "asymmetry": 0.03, "isotope": "2H", "quadrupole_coupling_size_MHz": 0.189, "highest_NQR_line_MHz": 0.143}, "H11": {"Vzz_1e21_V_per_m2": 2.88, "asymmetry": 0.09, "isotope": "2H", "quadrupole_coupling_size_MHz": 0.199, "highest_NQR_line_MHz": 0.154}, "H12": {"Vzz_1e21_V_per_m2": 2.77, "asymmetry": 0.02, "isotope": "2H", "quadrupole_coupling_size_MHz": 0.191, "highest_NQR_line_MHz": 0.144}, "H13": {"Vzz_1e21_V_per_m2": 2.83, "asymmetry": 0.03, "isotope": "2H", "quadrupole_coupling_size_MHz": 0.196, "highest_NQR_line_MHz": 0.148}, "H14": {"Vzz_1e21_V_per_m2": 2.8, "asymmetry": 0.04, "isotope": "2H", "quadrupole_coupling_size_MHz": 0.194, "highest_NQR_line_MHz": 0.147}, "H15": {"Vzz_1e21_V_per_m2": 2.63, "asymmetry": 0.03, "isotope": "2H", "quadrupole_coupling_size_MHz": 0.182, "highest_NQR_line_MHz": 0.138}, "H16": {"Vzz_1e21_V_per_m2": 2.81, "asymmetry": 0.03, "isotope": "2H", "quadrupole_coupling_size_MHz": 0.194, "highest_NQR_line_MHz": 0.147}, "H17": {"Vzz_1e21_V_per_m2": 2.78, "asymmetry": 0.03, "isotope": "2H", "quadrupole_coupling_size_MHz": 0.192, "highest_NQR_line_MHz": 0.146}, "O1": {"Vzz_1e21_V_per_m2": 16.1, "asymmetry": 0.29, "isotope": "17O", "quadrupole_coupling_size_MHz": 10.0, "highest_NQR_line_MHz": 2.95}, "O2": {"Vzz_1e21_V_per_m2": 14.1, "asymmetry": 0.28, "isotope": "17O", "quadrupole_coupling_size_MHz": 8.71, "highest_NQR_line_MHz": 2.57}, "S": {"Vzz_1e21_V_per_m2": -19.3, "asymmetry": 0.14, "isotope": "33S", "quadrupole_coupling_size_MHz": 32.5, "highest_NQR_line_MHz": 16.3}, "Cl": {"Vzz_1e21_V_per_m2": 34.6, "asymmetry": 0.14, "Vzz_axis": "towards a neighbouring C", "isotope": "35Cl", "quadrupole_coupling_size_MHz": 68.3, "highest_NQR_line_MHz": 34.2}}}, "ground_state": {"method": "r²SCAN+rVV10", "program": "dft", "energy_above_hull_meV_per_atom": 189, "magnetic_order": "none"}, "notes_on_the_results": {"notes": ["By Löwdin's projections, Cl's p orbital along the axis of Vzz holds 1.28 electrons, and the two across it 1.94 each on average. These counts move charge from anions to cations, so they compare only between sites with like neighbours, and to about 0.03 electron. In our tests such counts followed large changes of a gradient, but not always those of about 10%.", "Where the asymmetry is near 1, Vzz's sign and axis say little."]}, "run_times": {"this_property": ["r²SCAN+rVV10 single point with electric field gradients (78 atoms, 64 k-points): 32 s on 16 vCPUs (AMD EPYC).", "r²SCAN+rVV10 single point (78 atoms, 64 k-points): 53 s on 16 vCPUs (AMD EPYC).", "Together these used 23 vCPU-minutes."]}}